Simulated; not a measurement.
{"formula": "C13H14ClN3O3", "space_group": "P-1", "property": "orbital make-up of the electronic states", "method": {"name": "r²SCAN+rVV10, with Löwdin's projections of the states", "program": "our DFT code", "known_error": "In our tests on 61 crystals, our DFT code and VASP agreed within 0.05 eV on a centre and 1 point on a share nine times in ten, but another choice of orbitals often changes a share by 10 to 60% of itself, and typically moves a centre by 0.1 eV, or by 0.3 for an early metal's d and 0.7 for a metal's p."}, "notes": ["Our DFT code projects the states on free atoms' orbitals, made orthogonal by Löwdin's method, and our own script averages over energy, so counts and shares are approximate.", "A shell's centre is the mean energy of the middle 80% of its filled states, over all its element's atoms, and its marks are the means around their 10% and 90% points. Its count includes its share of the bonds, so a formally empty shell has one too.", "Energies are from the valence-band top, and states are counted down to −12 eV. A shell may have gaps between its marks, so its centre is a mean and needn't be a level. Weight in a distant band can pull a mark far out, and the centre too.", "The shares of the highest filled and the lowest empty state are means over any states that are degenerate with them. Those within 0.3 eV can differ, since a flatter band nearby can outweigh that state.", "The rest of the states lies in shells that aren't named, such as most elements' outer s, or in no orbital, as between the atoms.", "The remaining notes are on the crystal's structure and ground state.", "In a crystal of molecules, the gap in r²SCAN+rVV10 was typically 35 to 45% narrower than by G₀W₀ in our tests."], "caution": "Some of these results are doubtful; see the notes after them.", "structure": {"cell": {"a": 7.581, "b": 9.075, "c": 9.463, "alpha": 90.71, "beta": 75.14, "gamma": 81.59}, "sites": [["C", "2i", 0.0377, 0.2689, 0.3581], ["C", "2i", 0.0528, 0.3473, 0.2305], ["C", "2i", 0.0978, 0.6847, 0.499], ["C", "2i", 0.1563, 0.1343, 0.3515], ["C", "2i", 0.1856, 0.2891, 0.1048], ["C", "2i", 0.1792, 0.805, 0.0307], ["C", "2i", 0.2068, 0.8865, 0.906], ["C", "2i", 0.2586, 0.6557, 0.0225], ["C", "2i", 0.3003, 0.1567, 0.1106], ["C", "2i", 0.3173, 0.8192, 0.7743], ["C", "2i", 0.3717, 0.5905, 0.8915], ["C", "2i", 0.408, 0.6717, 0.7646], ["C", "2i", 0.4558, 0.39, 0.368], ["H", "2i", 0.0359, 0.5483, 0.7728], ["H", "2i", 0.0984, 0.8575, 0.1352], ["H", "2i", 0.1437, 0.0685, 0.4475], ["H", "2i", 0.1239, 0.2656, 0.6791], ["H", "2i", 0.1459, 1.0025, 0.9098], ["H", "2i", 0.2005, 0.3445, 0.0026], ["H", "2i", 0.2135, 0.4889, 0.5819], ["H", "2i", 0.2357, 0.593, 0.1206], ["H", "2i", 0.3144, 0.2701, 0.7198], ["H", "2i", 0.4083, 0.1121, 0.0143], ["H", "2i", 0.3903, 0.7345, 0.2728], ["H", "2i", 0.4376, 0.4754, 0.8845], ["H", "2i", 0.4205, 0.897, 0.2387], ["H", "2i", 0.4393, 0.3245, 0.4651], ["O", "2i", 0.0989, 0.7573, 0.3893], ["O", "2i", 0.2042, 0.3313, 0.7014], ["O", "2i", 0.4868, 0.7942, 0.2353], ["N", "2i", 0.2217, 0.5588, 0.4959], ["N", "2i", 0.2855, 0.0793, 0.2314], ["N", "2i", 0.3509, 0.5151, 0.3679], ["Cl", "2i", 0.3451, 0.9248, 0.6208]], "relaxed_in": "r²SCAN+rVV10", "starting_structure": "a measured one from the Crystallography Open Database"}, "values": {"filled_shells": {"C 2p": {"electrons_per_atom": 2.7, "centre_eV": -4.98, "lower_mark_eV": -9.5, "upper_mark_eV": -1.2}, "H 1s": {"electrons_per_atom": 0.6, "centre_eV": -6.24, "lower_mark_eV": -9.9, "upper_mark_eV": -3.1}, "O 2p": {"electrons_per_atom": 4.9, "centre_eV": -3.59, "lower_mark_eV": -7.6, "upper_mark_eV": -1.2}, "N 2p": {"electrons_per_atom": 3.4, "centre_eV": -4.65, "lower_mark_eV": -10.1, "upper_mark_eV": -0.8}, "Cl 3p": {"electrons_per_atom": 5.0, "centre_eV": -3.27, "lower_mark_eV": -6.5, "upper_mark_eV": -1.3}}, "shares_within_0.3_eV_of_the_valence_band_top_percent": {"C 2p": 53, "N 2p": 32, "O 2p": 9, "Cl 3p": 5, "the rest": 1}, "shares_within_0.3_eV_of_the_conduction_band_bottom_percent": {"C 2p": 75, "N 2p": 13, "O 2p": 8, "H 1s": 1, "Cl 3p": 1, "the rest": 4}, "shares_of_the_highest_filled_state_percent": {"C 2p": 54, "N 2p": 35, "O 2p": 6, "Cl 3p": 4, "the rest": 1}, "shares_of_the_lowest_empty_state_percent": {"C 2p": 76, "O 2p": 10, "N 2p": 9, "H 1s": 1, "the rest": 4}}, "ground_state": {"method": "r²SCAN+rVV10", "program": "our DFT code", "energy_above_hull_meV_per_atom": 251, "magnetic_order": "none"}, "notes_on_the_results": {"notes": ["What a shell has below the lowest energy that is counted, as in the 2s bands of N, O and F, is left out, so its count can be short. That limit may run through a band here, so the marks and centres of N 2p may depend on it.", "The remaining notes are on the crystal's structure and ground state.", "Its volume ends 8% smaller than in the measured structure from which it began. The calculation leaves out thermal and zero-point expansion."]}, "run_times": {"this_property": ["Our DFT code, r²SCAN+rVV10 single point with density of states (68 atoms, 36 k-points, 336-point k-mesh for the density of states): 4.3 min on 16 vCPUs (Intel Xeon)."]}}